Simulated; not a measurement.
{"formula": "Ag2CdSnS4", "space_group": "I-42m", "property": "effective masses", "method": {"name": "r²SCAN+rVV10 without spin–orbit coupling or phonons, as the bare bands' conductivity masses, averaged over each edge's carriers at 300 K", "program": "The DFT code and BoltzTraP2 26.3.1"}, "notes": ["A carrier's mass is the harmonic mean over directions.", "The distance to the next band is the least at one k-point, among the states within 0.1 eV of the edge.", "Spin–orbit coupling on its heavy atoms can change the masses markedly.", "Spin–orbit coupling splits a degenerate valence top, and can make the holes' density-of-states mass lighter.", "The remaining notes are on the crystal's structure and ground state.", "r²SCAN+rVV10 puts Cu's and Ag's filled d levels too high, so such a compound's gap is typically 0.6 to 1.1 eV too narrow, and can close."], "caution": "Some of these results are doubtful; see the notes after them.", "values": {"electron_mass_mₑ": 0.14, "electron_masses_by_direction_mₑ": {"in the ab plane": 0.13, "along c": 0.16}, "electron_density_of_states_mass_mₑ": 0.13, "effective_density_of_conduction_states_at_300_K_per_cm3": 1.2e+18, "conduction_bottom_at": "Γ", "distance_to_the_next_conduction_band_eV": 2.22, "hole_mass_mₑ": 0.86, "hole_masses_by_direction_mₑ": {"in the ab plane": 0.84, "along c": 0.88}, "hole_density_of_states_mass_mₑ": 1.7, "effective_density_of_valence_states_at_300_K_per_cm3": 5.4e+19, "valence_top_at": "Γ", "distance_to_the_next_valence_band_eV": 0.0}, "structure": {"cell": {"a": 5.704, "c": 11.89}, "sites": [["Ag", "4d", 0, 0.5, 0.25], ["Cd", "2a", 0, 0, 0], ["Sn", "2b", 0, 0, 0.5], ["S", "8i", 0.24, 0.24, 0.3784]], "relaxed_in": "r²SCAN+rVV10", "starting_structure": "a calculated one from the Alexandria database"}, "ground_state": {"method": "r²SCAN+rVV10", "program": "dft", "energy_above_hull_meV_per_atom": 14, "magnetic_order": "none"}, "notes_on_the_results": {"notes": ["Two bands meet at the valence top.", "The gap of these bands, 0.61 eV, is well under HSE06's with spin–orbit coupling, 1.29, so a light band's mass is probably too light.", "The remaining notes are on the crystal's structure and ground state.", "Another structure of this formula, one from OQMD in space group Pc, lies 7 meV per atom below the crystal."], "on_the_method": {"known_error": "These bands' gap is far from HSE06's, which our tests don't cover, and a light band's mass can then be off by a factor of two or more."}}, "run_times": {"this_property": ["r²SCAN+rVV10 single point with band energies (8 atoms, 147 k-points, bands at 34 k-points): 31 s on 4 vCPUs (Intel Xeon).", "r²SCAN+rVV10 single point with band energies, 5 runs (8 atoms, 147 k-points): from 11 s (bands at 154 k-points) to 14 s (bands at 320 k-points) on 16 vCPUs (AMD EPYC), summing to 65 s.", "BoltzTraP2, band interpolation and Boltzmann transport (8 atoms, 4 bands, 580 irreducible k-points): 12 s on 4 vCPUs (Intel Xeon).", "Together these used 20 vCPU-minutes."]}}